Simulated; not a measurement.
{"formula": "C7H11NO3S", "space_group": "Cc", "property": "Bader charges", "method": {"name": "r²SCAN+rVV10, with Bader's analysis of the density", "program": "our DFT code", "known_error": "In our tests on over 100 crystals, our DFT code's and VASP's mean charges of an element differed by 0.01 e in the median, and by about 0.3 e at most, in perchlorates, where our DFT code's match a calculation with all the electrons."}, "notes": ["Sites are numbered by element in the order of the structure's list, and are given only where an element's atoms differ by 0.05 e or more.", "A Bader charge is not an oxidation state: in a salt it's usually smaller, and in an alloy it also counts how the atoms share the space.", "Our own script averages the atoms' charges, and gives any maximum of the density on a bond between two like atoms of a non-metal or metalloid to those atoms.", "The remaining notes are on the crystal's structure and ground state.", "In a crystal of molecules, the gap in r²SCAN+rVV10 was typically 35 to 45% narrower than by G₀W₀ in our tests."], "structure": {"cell": {"a": 7.06, "b": 10.186, "c": 10.893, "beta": 105.57}, "sites": [["C", "4a", 0, 0.0319, 0], ["C", "4a", 0.0222, 0.4398, 0.6318], ["C", "4a", 0.0709, 0.1748, 0.0159], ["C", "4a", 0.0978, 0.0447, 0.6254], ["C", "4a", 0.2484, 0.2068, 0.9669], ["C", "4a", 0.4357, 0.0364, 0.2414], ["C", "4a", 0.4391, 0.1326, 0.013], ["H", "4a", 0.0485, 0.3282, 0.4683], ["H", "4a", 0.0378, 0.012, 0.4184], ["H", "4a", 0.182, 0.4451, 0.6624], ["H", "4a", 0.1914, 0.124, 0.6093], ["H", "4a", 0.2007, 0.1948, 0.8631], ["H", "4a", 0.2834, 0.3109, 0.9833], ["H", "4a", 0.3402, 0.4703, 0.4816], ["H", "4a", 0.4529, 0.2566, 0.4738], ["H", "4a", 0.476, 0.063, 0.7762], ["H", "4a", 0.5048, 0.1027, 0.3188], ["H", "4a", 0.4856, 0.4146, 0.1662], ["O", "4a", 0.2728, 0.2921, 0.2384], ["O", "4a", 0.4376, 0.009, 0.5144], ["O", "4a", 0.4434, 0.3019, 0.7207], ["N", "4a", 0.2225, 0.0459, 0.2197], ["S", "4a", 0.1269, 0.1933, 0.1858]], "relaxed_in": "r²SCAN+rVV10", "starting_structure": "a measured one from the Crystallography Open Database"}, "values": {"mean_charges_e": {"C": 0.19, "H": 0.06, "O": -1.26, "N": -1.33, "S": 3.08}, "charges_of_unlike_sites_e": {"C1": -0.01, "C2": 0.37, "C3": -0.11, "C4": 0.29, "C5": 0.02, "C6": 0.37, "C7": 0.38, "H1": 0.04, "H2": 0.07, "H3": 0.09, "H4": 0.07, "H5": 0.06, "H6": 0.04, "H7": 0.02, "H8": 0.09, "H9": 0.07, "H10": 0.07, "H11": 0.07, "O1": -1.38, "O2": -1.0, "O3": -1.39}, "mean_basin_volumes_Å3": {"C": 7.9, "H": 6.0, "O": 16.6, "N": 11.3, "S": 5.7}}, "ground_state": {"method": "r²SCAN+rVV10", "program": "our DFT code", "energy_above_hull_meV_per_atom": 265, "magnetic_order": "none"}, "run_times": {"this_property": ["Our DFT code, r²SCAN+rVV10 single point with Bader charges (46 atoms, 120 k-points): 31 s on 16 vCPUs (AMD EPYC)."]}}